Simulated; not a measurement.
{"material": "amorphous SiO₂/largely crystalline HfO₂ with an oxide layer of 75% B and 25% Ag", "family": "dipole layers between amorphous silica and largely crystalline hafnia", "design": {"dopant": "Ag", "codopant": "B", "share": 75}, "added_cations_1e14_per_cm2": {"Ag": 1.81, "B": 5.44}, "method": "Learned potentials made this structure. NEP89 quenched the two films, and PET-MAD relaxed them, and then, with every mass set to 25 u, melted the middle of the stack at 5000 K, held it at 3200 K for 4.5 ps, cooled it to 1400 K in 9 ps and then to 100 K, and relaxed it. r²SCAN at 500 eV (PAW, Γ point, dipole correction) then relaxed it for up to 12 steps, towards 0.12 eV/Å. Atoms tagged 0 stayed where the potentials put them, and those tagged 2 moved as one body. The undoped stacks' and crystalline oxides' values were calculated beforehand in the DFT code, with the same PAW files. A threshold shift is the vacuum step of a blank, which is the same stack with a layer of HfO₂, less this stack's.", "check_against_measurements": "This method missed its check: for six elements, differences between mean shifts were 0.32 V off, where 0.25 was allowed and predicting no change gives 0.44. That supports a large change's direction, and not its size. The other quantities are unchecked. No measured shift was compared for Ag. No measured shift was compared for B.", "limits": "There is no silicon channel, gate metal or fixed charge, and the layer was put at the interface by hand. The potentials have no explicit long-range electrostatics. PET-MAD's energies favour large dipoles more than r²SCAN's do, so it probably exaggerates differences between layers. The slab's free faces can set its gap. The melt's height is fixed by an assumed volume for each oxide, which the added thickness mostly repeats.", "note": "This is one small glass. Its step scatters from glass to glass by 0.6 to 1.2 V, depending on the layer, so only the mean of many is a prediction. A state's shares are as the DFT code divides it among the atoms, and another division would give other shares.", "zero_of_the_shifts": "The blank only adds HfO₂ to HfO₂, which should shift nothing, yet its vacuum step lies 0.26 ± 0.05 V from that of the stack with no layer, for an unknown cause. So the zero of these shifts is unsure by about that much, and those from the blank were mostly more negative than the measured ones.", "threshold_shift_of_all_cells_V": {"mean": -0.613, "standard_error": 0.095, "cells": 127, "mean_from_the_stack_with_no_layer": -0.352}, "r2SCAN": {"vacuum_step_hafnia_less_silica_eV": -2.393, "slab_gap_eV": 2.198, "highest_filled_state_shares": {"O": 0.3, "Si": 0.02, "Hf": 0.01, "B": 0.0, "Ag": 0.67}, "lowest_empty_state_shares": {"O": 0.39, "Si": 0.0, "Hf": 0.61, "B": 0.0, "Ag": 0.0}, "threshold_shift_V": 1.248, "largest_force_left_eV_per_angstrom": 0.096, "dopants": {"Ag": {"effective_coordination_number": 2.42, "oxygen_bond_angstrom": 2.138, "share_of_its_oxygens_on_Si": 0.4, "share_of_its_oxygens_on_Hf": 0.8}, "B": {"effective_coordination_number": 3.14, "oxygen_bond_angstrom": 1.391, "share_of_its_oxygens_on_Si": 0.22, "share_of_its_oxygens_on_Hf": 0.72}}, "Si_O_Si_bridges": 44, "oxygens_on_one_Si": 8, "O_O_bonds": 0}, "structure_from_the_learned_potentials": {"cell_angstrom": [10.5, 10.5, 29.0], "elements": "O O O O O O O O O Si O O Si Si O Si Si Si O O O O O O O Si O O O O O Si O O O O O O O O O O Si Si Si O Si O O O Si O O O Si Si O O Si Si Si O Si O Si Si O O Si O Si Si O Hf O O Hf Hf Hf O O Hf Hf O O O O Hf O O O O Hf Hf Hf Hf Hf O O O O Hf Hf O O O Hf O Hf O O O Hf Hf O O Hf O O Hf O Hf O O O Hf Hf O O O O O O Hf O O O O O O O O O O B Ag O O B O O O O B B Ag O O O B O B", "tags": "011011101101010001010010001001110010000111001101111111010001000001001111211122121221111211221111112221122222122211212222221212211111221222121111111111111111111111", "positions_angstrom": [[2.528, 2.356, 7.978], [3.031, 8.115, 11.182], [9.835, 0.501, 10.782], [9.384, 2.866, 5.705], [2.69, 3.206, 12.241], [0.334, 4.27, 11.772], [8.423, 0.716, 13.095], [5.701, 1.542, 8.363], [5.707, 2.008, 10.96], [1.764, 7.897, 10.126], [9.777, 0.232, 5.974], [0.775, 6.823, 10.743], [1.121, 2.605, 8.752], [9.922, 0.538, 12.391], [4.651, 5.591, 5.435], [5.046, 5.304, 8.589], [5.757, 1.38, 6.75], [8.74, 0.203, 9.644], [10.267, 6.33, 7.79], [6.516, 1.659, 14.783], [6.161, 8.542, 8.092], [0.676, 4.146, 8.595], [5.81, 10.3, 12.327], [8.3, 8.687, 6.423], [2.06, 7.514, 8.576], [2.782, 2.344, 6.359], [3.483, 0.476, 11.48], [6.246, 7.569, 5.65], [6.214, 5.723, 7.557], [7.415, 8.448, 12.976], [1.606, 9.567, 10.027], [10.254, 5.692, 11.327], [2.756, 3.814, 5.671], [6.211, 10.37, 6.276], [7.901, 1.673, 9.451], [10.495, 1.789, 7.91], [9.468, 9.701, 8.429], [2.093, 6.323, 6.266], [4.251, 1.66, 6.137], [4.274, 9.46, 9.44], [1.245, 2.246, 10.282], [5.99, 8.056, 10.847], [6.706, 8.83, 6.596], [8.045, 3.649, 6.291], [3.149, 9.679, 10.601], [4.666, 1.942, 13.367], [3.29, 5.213, 6.254], [5.77, 7.591, 15.018], [0.387, 1.791, 12.714], [4.669, 6.657, 9.362], [4.891, 1.108, 12.011], [5.815, 3.982, 9.328], [7.725, 9.748, 10.491], [9.709, 6.445, 12.653], [1.117, 7.121, 7.304], [7.83, 0.77, 14.602], [1.428, 1.684, 5.71], [7.371, 4.934, 5.463], [9.78, 4.975, 8.556], [1.223, 2.887, 11.784], [6.162, 5.963, 5.952], [6.855, 2.518, 6.315], [9.676, 9.382, 6.858], [8.59, 4.231, 7.731], [10.389, 1.69, 6.278], [5.279, 8.168, 9.4], [3.717, 4.89, 7.784], [0.492, 8.458, 6.613], [6.775, 9.188, 11.66], [9.264, 5.362, 10.056], [6.351, 2.403, 9.534], [7.164, 8.314, 14.582], [3.606, 9.112, 23.565], [5.33, 1.342, 19.358], [7.004, 2.562, 18.872], [3.863, 7.824, 19.191], [1.857, 2.711, 23.135], [1.858, 7.96, 23.132], [0.558, 4.474, 17.559], [7.109, 6.671, 23.501], [3.537, 5.351, 19.911], [3.606, 5.296, 22.034], [5.357, 7.96, 23.133], [2.015, 6.278, 17.585], [9.185, 8.389, 18.455], [0.075, 0.479, 19.894], [7.878, 3.424, 16.321], [0.11, 0.047, 22.034], [8.772, 0.411, 17.953], [4.84, 1.83, 17.492], [0.105, 3.862, 23.558], [5.356, 9.427, 21.745], [1.869, 1.894, 19.449], [7.291, 9.412, 18.382], [5.42, 6.397, 19.25], [0.08, 9.881, 18.014], [8.822, 1.779, 19.439], [7.145, 5.394, 19.853], [0.108, 6.672, 23.501], [3.608, 1.422, 23.507], [1.858, 4.176, 21.743], [10.17, 7.892, 13.9], [3.338, 9.544, 18.182], [8.859, 9.431, 21.741], [1.859, 1.449, 21.553], [8.86, 6.702, 21.547], [8.857, 2.709, 23.128], [0.108, 9.114, 23.559], [8.788, 6.566, 19.343], [7.104, 3.86, 23.554], [5.354, 1.448, 21.547], [7.108, 1.421, 23.498], [5.928, 3.312, 17.015], [2.013, 6.888, 19.486], [5.357, 6.699, 21.549], [9.383, 5.578, 17.733], [5.355, 2.71, 23.128], [8.856, 4.179, 21.74], [8.863, 1.451, 21.545], [0.106, 5.296, 22.033], [1.86, 6.698, 21.55], [7.107, 0.044, 22.032], [0.391, 9.248, 16.122], [3.607, 3.863, 23.56], [7.138, 0.201, 19.923], [7.106, 5.296, 22.033], [3.607, 0.045, 22.038], [10.443, 2.911, 18.975], [6.95, 7.828, 19.469], [3.892, 6.355, 15.939], [2.301, 3.753, 18.501], [1.46, 8.696, 18.934], [1.86, 9.424, 21.741], [8.858, 7.962, 23.129], [5.372, 9.953, 18.129], [3.607, 6.671, 23.505], [0.107, 1.421, 23.504], [5.355, 4.177, 21.738], [2.764, 8.93, 16.377], [7.108, 9.112, 23.558], [8.989, 1.469, 15.483], [1.425, 7.664, 14.775], [5.795, 6.944, 17.286], [0.223, 5.834, 19.86], [1.583, 8.625, 15.754], [8.192, 5.501, 15.743], [10.252, 3.295, 16.211], [3.513, 0.311, 19.873], [5.41, 2.385, 14.402], [1.832, 0.61, 17.924], [3.871, 2.842, 19.795], [10.388, 9.591, 12.983], [5.11, 3.459, 15.176], [2.707, 5.847, 16.434], [5.116, 6.97, 16.101], [2.529, 3.969, 14.116], [2.001, 4.81, 15.93], [8.511, 7.525, 15.061], [7.393, 9.807, 15.25], [9.041, 2.74, 16.0], [4.782, 4.532, 18.2], [3.631, 4.057, 19.06]]}, "structure_after_r2SCAN": {"cell_angstrom": [10.5, 10.5, 29.0], "elements": "O O O O O O O O O Si O O Si Si O Si Si Si O O O O O O O Si O O O O O Si O O O O O O O O O O Si Si Si O Si O O O Si O O O Si Si O O Si Si Si O Si O Si Si O O Si O Si Si O Hf O O Hf Hf Hf O O Hf Hf O O O O Hf O O O O Hf Hf Hf Hf Hf O O O O Hf Hf O O O Hf O Hf O O O Hf Hf O O Hf O O Hf O Hf O O O Hf Hf O O O O O O Hf O O O O O O O O O O B Ag O O B O O O O B B Ag O O O B O B", "tags": "011011101101010001010010001001110010000111001101111111010001000001001111211122121221111211221111112221122222122211212222221212211111221222121111111111111111111111", "positions_angstrom": [[2.528, 2.356, 7.978], [3.047, 8.085, 11.224], [9.928, 0.554, 10.683], [9.384, 2.866, 5.705], [2.968, 3.179, 12.021], [0.572, 4.29, 11.717], [8.683, 0.801, 12.979], [5.701, 1.542, 8.363], [5.783, 1.968, 10.951], [1.812, 7.93, 10.115], [9.777, 0.232, 5.974], [0.777, 6.894, 10.714], [1.121, 2.605, 8.752], [10.162, 0.581, 12.268], [4.651, 5.591, 5.435], [5.046, 5.304, 8.589], [5.757, 1.38, 6.75], [8.79, 0.277, 9.582], [10.267, 6.33, 7.79], [6.894, 1.837, 14.725], [6.161, 8.542, 8.092], [0.676, 4.146, 8.595], [5.953, 10.265, 12.343], [8.3, 8.687, 6.423], [2.06, 7.514, 8.576], [2.782, 2.344, 6.359], [3.582, 0.412, 11.619], [6.246, 7.569, 5.65], [6.214, 5.723, 7.557], [7.779, 8.567, 12.842], [1.714, 9.601, 10.039], [10.38, 5.681, 11.335], [2.756, 3.814, 5.671], [6.211, 10.37, 6.276], [7.949, 1.74, 9.39], [10.495, 1.789, 7.91], [9.468, 9.701, 8.429], [2.093, 6.323, 6.266], [4.251, 1.66, 6.137], [4.389, 9.45, 9.566], [1.326, 2.215, 10.252], [6.16, 8.015, 10.851], [6.706, 8.83, 6.596], [8.045, 3.649, 6.291], [3.232, 9.658, 10.684], [4.905, 1.9, 13.418], [3.29, 5.213, 6.254], [6.264, 7.72, 14.852], [0.644, 1.798, 12.656], [4.705, 6.653, 9.394], [5.018, 1.07, 12.037], [5.821, 3.982, 9.33], [7.75, 9.85, 10.403], [9.981, 6.403, 12.75], [1.117, 7.121, 7.304], [8.196, 0.919, 14.501], [1.428, 1.684, 5.71], [7.371, 4.934, 5.463], [9.78, 4.975, 8.556], [1.453, 2.901, 11.718], [6.162, 5.963, 5.952], [6.855, 2.518, 6.315], [9.676, 9.382, 6.858], [8.59, 4.231, 7.731], [10.389, 1.69, 6.278], [5.366, 8.144, 9.44], [3.717, 4.89, 7.784], [0.492, 8.458, 6.613], [6.926, 9.208, 11.605], [9.334, 5.333, 10.102], [6.377, 2.41, 9.514], [7.633, 8.48, 14.446], [4.384, 9.23, 23.346], [6.09, 1.453, 19.137], [7.752, 2.622, 18.606], [4.636, 7.886, 18.88], [2.635, 2.83, 22.915], [2.635, 8.079, 22.913], [1.218, 4.541, 17.39], [7.887, 6.789, 23.282], [4.282, 5.445, 19.7], [4.384, 5.415, 21.815], [6.135, 8.078, 22.914], [2.654, 6.366, 17.38], [9.975, 8.522, 18.329], [0.851, 0.582, 19.688], [8.448, 3.644, 16.028], [0.888, 0.165, 21.814], [9.572, 0.524, 17.73], [5.488, 1.916, 17.309], [0.883, 3.98, 23.339], [6.134, 9.545, 21.526], [2.642, 1.982, 19.233], [8.078, 9.548, 18.135], [6.163, 6.44, 18.974], [0.863, 9.977, 17.819], [9.571, 1.872, 19.217], [7.906, 5.498, 19.654], [0.886, 6.791, 23.282], [4.386, 1.54, 23.288], [2.636, 4.294, 21.524], [10.69, 7.954, 13.786], [4.107, 9.65, 17.915], [9.637, 9.549, 21.522], [2.637, 1.567, 21.334], [9.638, 6.82, 21.327], [9.635, 2.828, 22.908], [0.886, 9.232, 23.339], [9.536, 6.68, 19.119], [7.882, 3.978, 23.335], [6.132, 1.566, 21.328], [7.886, 1.539, 23.278], [6.523, 3.399, 16.709], [2.772, 6.991, 19.257], [6.135, 6.817, 21.33], [10.094, 5.713, 17.499], [6.133, 2.828, 22.909], [9.634, 4.297, 21.52], [9.64, 1.569, 21.326], [0.884, 5.414, 21.813], [2.638, 6.816, 21.33], [7.885, 0.162, 21.813], [1.05, 9.336, 15.92], [4.385, 3.981, 23.341], [7.922, 0.29, 19.706], [7.884, 5.414, 21.813], [4.385, 0.163, 21.819], [11.192, 3.012, 18.826], [7.685, 7.888, 19.086], [4.467, 6.391, 15.719], [3.029, 3.843, 18.299], [2.264, 8.815, 18.743], [2.638, 9.543, 21.522], [9.636, 8.081, 22.91], [6.156, 10.056, 17.912], [4.385, 6.789, 23.285], [0.885, 1.539, 23.285], [6.132, 4.295, 21.519], [3.418, 9.005, 16.152], [7.886, 9.23, 23.338], [9.407, 1.596, 15.317], [2.026, 7.76, 14.541], [6.481, 6.782, 16.985], [0.979, 5.921, 19.639], [2.234, 8.708, 15.522], [8.809, 5.693, 15.482], [10.807, 3.321, 16.119], [4.283, 0.389, 19.648], [5.718, 2.473, 14.318], [2.599, 0.712, 17.698], [4.603, 2.935, 19.621], [10.671, 9.63, 12.837], [5.481, 3.617, 15.006], [3.289, 5.909, 16.212], [5.704, 6.959, 15.875], [2.973, 4.042, 13.878], [2.54, 4.892, 15.73], [9.027, 7.793, 14.965], [7.783, 9.962, 15.167], [9.58, 2.869, 15.809], [5.487, 4.571, 18.004], [4.351, 4.136, 18.864]]}, "run_times": ["melt and quench of 2 cells with the learned potential PET-MAD, 64 runs (162 atoms): 2,825 to 5,617 s each on 4 vCPUs (AMD EPYC, Intel Xeon).", "r²SCAN relaxation, 127 runs (162 atoms): 125 to 1,172 s each on 16 vCPUs (AMD EPYC, Intel Xeon).", "HSE06 single point, 4 runs (162 atoms): 470 to 717 s each on 16 vCPUs (AMD EPYC, Intel Xeon)."]}